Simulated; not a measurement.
{"formula": "Cs4Ni3F10", "space_group": "Cmce", "property": "effective masses", "method": {"name": "r²SCAN+U without spin–orbit coupling or phonons, as the bare bands' conductivity masses, averaged over each edge's carriers at 300 K", "program": "The DFT code and BoltzTraP2 26.3.1"}, "notes": ["A carrier's mass is the harmonic mean over directions.", "The distance to the next band is the least at one k-point, among the states within 0.1 eV of the edge.", "The moments are held in their order, which a real crystal may have lost at 300 K. Another order, even of nearly the same energy, can halve or double a heavy mass.", "Values are capped at 50 mₑ. A heavier mass is only rough, and the interpolation's noise can make it far too light.", "These masses can depend strongly on the U, and with the same U two codes differed by a quarter in one of our tests. Real carriers in such a crystal may hop as small polarons, which are left out.", "Coordinates of k are in the reciprocal axes of the conventional cell.", "The remaining notes are on the crystal's structure and ground state.", "In our tests on five chlorides and bromides, the gap in r²SCAN with a U was up to 1.5 eV too narrow. We have tested no fluoride, whose gap may be several eV too narrow.", "r²SCAN+U can choose the wrong magnetic order, or give one to a crystal that really has none."], "caution": "Some of these results are doubtful; see the notes after them.", "structure": {"cell": {"a": 6.146, "b": 14.472, "c": 13.717}, "sites": [["Cs", "8f", 0, 0.0467, 0.3609], ["Cs", "8f", 0, 0.2457, 0.1123], ["Ni", "4a", 0, 0, 0], ["Ni", "8f", 0, 0.1172, 0.8461], ["F", "8e", 0.25, 0.3883, 0.25], ["F", "8f", 0, 0.0264, 0.1437], ["F", "8f", 0, 0.2489, 0.3507], ["F", "16g", 0.2135, 0.0987, 0.9612]], "relaxed_in": "r²SCAN+U (U = 2.4 eV on Ni)", "starting_structure": "a measured one from the Crystallography Open Database"}, "values": {"electron_mass_mₑ": 24, "electron_masses_by_direction_mₑ": {"along a": 8.2, "along b": "over 50", "along c": "over 50"}, "electron_density_of_states_mass_mₑ": 16, "effective_density_of_conduction_states_at_300_K_per_cm3": 1.6e+21, "conduction_bottom_at": "zone-boundary point k = (0.5, 0.5, 0.5)", "distance_to_the_next_conduction_band_of_its_spin_eV": 0.0, "hole_mass_mₑ": 38, "hole_masses_by_direction_mₑ": {"along a": 16, "along b": "over 50", "along c": "over 50"}, "hole_density_of_states_mass_mₑ": 12, "effective_density_of_valence_states_at_300_K_per_cm3": 1e+21, "valence_top_at": "Γ", "distance_to_the_next_valence_band_of_its_spin_eV": 0.01}, "ground_state": {"method": "r²SCAN+U", "program": "dft", "energy_above_hull_meV_per_atom": 0, "magnetic_order": "antiferromagnetic"}, "notes_on_the_results": {"notes": ["Electrons, whose edge lies at the zone-boundary point k = (0.5, 0.5, 0.5): 8.20 mₑ along a, 810 along b and 1700 along c, with a harmonic mean of 24.2. Their density-of-states mass, with all bands and valleys, is 16.2 mₑ. At the edge's own wavevector, the next band of its spin lies 0.03 eV higher. Among the states within 0.1 eV of the edge, that vertical distance falls to zero.", "Holes, whose edge lies at Γ: 15.8 mₑ along a, 76 along b and 330 along c, with a harmonic mean of 37.8. Their density-of-states mass, with all bands and valleys, is 12.0 mₑ. At the edge's own wavevector, the next band of its spin lies 0.08 eV lower. Among the states within 0.1 eV of the edge, that vertical distance falls to about 0.01 eV."], "on_the_method": {"known_error": "We have no test on magnets or on bands as narrow as its electrons' and holes', whose masses depend strongly on the functional and the U, and whose real carriers often hop as small polarons."}}, "run_times": {"this_property": ["r²SCAN+U single point with band energies, 6 runs (34 atoms, 80 k-points, spin-polarised): from 56 s (bands at 40 k-points) to 2.7 min (bands at 160 k-points) on 16 vCPUs (AMD EPYC), summing to 12 min.", "BoltzTraP2, band interpolation and Boltzmann transport (34 atoms, 36 bands, 36 irreducible k-points): 8 s on 4 vCPUs (Intel Xeon).", "Together these used 3.1 vCPU-hours."]}}